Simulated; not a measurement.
{"material": "amorphous SiO₂/largely crystalline HfO₂ with an oxide layer of 50% Hg and 50% La", "family": "dipole layers between amorphous silica and largely crystalline hafnia", "design": {"dopant": "La", "codopant": "Hg", "share": 50}, "added_cations_1e14_per_cm2": {"Hg": 3.63, "La": 3.63}, "method": "Learned potentials made this structure. NEP89 quenched the two films, and PET-MAD relaxed them, and then, with every mass set to 25 u, melted the middle of the stack at 5000 K, held it at 3200 K for 4.5 ps, cooled it to 1400 K in 9 ps and then to 100 K, and relaxed it. r²SCAN at 500 eV (PAW, Γ point, dipole correction) then relaxed it for up to 12 steps, towards 0.12 eV/Å. Atoms tagged 0 stayed where the potentials put them, and those tagged 2 moved as one body. The undoped stacks' and crystalline oxides' values were calculated beforehand in the DFT code, with the same PAW files. A threshold shift is the vacuum step of a blank, which is the same stack with a layer of HfO₂, less this stack's.", "check_against_measurements": "This method missed its check: for six elements, differences between mean shifts were 0.32 V off, where 0.25 was allowed and predicting no change gives 0.44. That supports a large change's direction, and not its size. The other quantities are unchecked. No measured shift was compared for Hg.", "limits": "There is no silicon channel, gate metal or fixed charge, and the layer was put at the interface by hand. The potentials have no explicit long-range electrostatics. PET-MAD's energies favour large dipoles more than r²SCAN's do, so it probably exaggerates differences between layers. The slab's free faces can set its gap. The melt's height is fixed by an assumed volume for each oxide, which the added thickness mostly repeats.", "note": "This is one small glass. Its step scatters from glass to glass by 0.6 to 1.2 V, depending on the layer, so only the mean of many is a prediction. A state's shares are as the DFT code divides it among the atoms, and another division would give other shares.", "zero_of_the_shifts": "The blank only adds HfO₂ to HfO₂, which should shift nothing, yet its vacuum step lies 0.26 ± 0.05 V from that of the stack with no layer, for an unknown cause. So the zero of these shifts is unsure by about that much, and those from the blank were mostly more negative than the measured ones.", "r2SCAN": {"vacuum_step_hafnia_less_silica_eV": 0.303, "slab_gap_eV": 0.338, "highest_filled_state_shares": {"O": 0.95, "Si": 0.0, "Hf": 0.05, "Hg": 0.0, "La": 0.0}, "lowest_empty_state_shares": {"O": 0.42, "Si": 0.01, "Hf": 0.02, "Hg": 0.54, "La": 0.01}, "threshold_shift_V": -0.85, "largest_force_left_eV_per_angstrom": 0.988, "dopants": {"Hg": {"effective_coordination_number": 2.23, "oxygen_bond_angstrom": 2.073, "share_of_its_oxygens_on_Si": 0.44, "share_of_its_oxygens_on_Hf": 0.56}, "La": {"effective_coordination_number": 6.01, "oxygen_bond_angstrom": 2.461, "share_of_its_oxygens_on_Si": 0.5, "share_of_its_oxygens_on_Hf": 0.58}}, "Si_O_Si_bridges": 42, "oxygens_on_one_Si": 12, "O_O_bonds": 0}, "structure_from_the_learned_potentials": {"cell_angstrom": [10.5, 10.5, 29.0], "elements": "O O Si Si O O O O O Si O O O Si Si Si O O Si O Si O O Si O Si O Si O O O O O O O Si Si O Si O Si Si Si O O O Si Si O Si O O O O Si O O Si O O O O O O Si O O O O O Si O Hf O O O O Hf Hf Hf O O O O O Hf O Hf O Hf O O O O Hf Hf O O Hf O O O Hf Hf Hf O O O O Hf O O Hf O O Hf Hf O O O O O O O O Hf O Hf O O O O Hf O O O Hf Hf O Hf O O Hf O O O O Hg La O La O La O La O Hg O O O Hg Hg", "tags": "010111000101001111101011001110110110000000100001010000011011101101010011221212221111212121112222121211121222112221121122122111121112122122211212111111111111111111", "positions_angstrom": [[4.548, 9.423, 6.089], [9.917, 3.484, 9.15], [1.286, 8.733, 8.698], [0.797, 2.664, 9.503], [2.246, 0.133, 12.421], [3.28, 0.506, 10.057], [8.358, 1.677, 8.26], [8.595, 7.397, 7.553], [8.01, 4.345, 7.365], [4.166, 6.626, 10.094], [7.079, 8.586, 5.6], [0.873, 1.634, 10.763], [4.397, 6.359, 8.476], [4.321, 5.8, 6.98], [5.829, 8.387, 11.946], [3.622, 10.182, 13.221], [8.962, 8.775, 9.805], [9.083, 5.248, 12.776], [9.503, 6.276, 11.622], [0.946, 1.65, 8.242], [9.359, 7.412, 9.009], [2.76, 8.645, 8.011], [5.897, 1.142, 9.465], [0.465, 5.892, 16.666], [8.089, 6.135, 5.374], [7.242, 4.876, 6.02], [7.082, 9.345, 11.545], [4.334, 1.586, 9.525], [4.551, 9.346, 12.189], [6.336, 0.711, 5.118], [5.452, 7.43, 10.658], [2.829, 7.383, 10.707], [6.229, 2.314, 7.157], [8.991, 7.714, 12.219], [0.655, 6.143, 11.568], [0.662, 1.818, 6.631], [0.393, 9.435, 6.024], [3.767, 2.085, 8.091], [6.037, 2.273, 5.559], [2.039, 2.406, 6.055], [8.977, 3.139, 7.829], [6.831, 1.205, 8.158], [1.865, 0.317, 10.866], [0.237, 0.528, 5.725], [6.647, 10.227, 7.537], [4.456, 2.57, 5.419], [3.451, 2.866, 6.674], [8.694, 9.13, 11.391], [1.895, 8.942, 5.582], [1.923, 7.117, 12.083], [9.952, 2.892, 6.546], [6.951, 3.549, 5.048], [3.434, 4.455, 6.956], [9.718, 8.455, 5.43], [8.378, 7.651, 5.966], [4.399, 2.768, 10.591], [1.999, 3.728, 9.792], [3.227, 8.516, 6.437], [9.584, 10.272, 12.02], [1.275, 8.276, 12.926], [4.318, 1.022, 13.767], [3.613, 6.975, 6.109], [2.646, 3.502, 12.371], [4.048, 5.184, 10.788], [6.135, 9.835, 6.039], [8.98, 6.204, 10.06], [0.512, 7.299, 8.875], [6.794, 10.358, 17.325], [0.296, 9.447, 7.637], [5.799, 5.492, 6.414], [3.213, 3.81, 10.935], [1.235, 9.552, 10.082], [1.419, 0.164, 22.422], [5.254, 8.918, 21.943], [1.194, 7.244, 20.286], [0.051, 0.167, 23.895], [3.642, 5.813, 18.814], [9.256, 1.913, 23.523], [1.418, 7.164, 22.421], [9.256, 8.912, 23.525], [1.399, 7.151, 16.198], [10.254, 2.5, 14.291], [0.186, 9.361, 17.947], [6.145, 0.241, 20.212], [5.299, 7.166, 23.901], [1.242, 0.765, 18.292], [8.111, 0.163, 23.951], [7.986, 6.358, 18.432], [2.531, 1.914, 22.139], [5.246, 5.325, 19.805], [1.36, 3.862, 20.246], [9.375, 1.547, 18.379], [0.052, 7.166, 23.896], [8.111, 3.664, 23.95], [4.003, 8.912, 23.526], [6.668, 7.164, 22.427], [4.033, 3.697, 20.039], [0.004, 5.419, 21.938], [2.652, 3.829, 18.5], [7.779, 1.914, 22.139], [4.523, 9.052, 18.122], [9.028, 4.52, 19.195], [5.853, 3.739, 16.503], [1.418, 3.664, 22.422], [10.302, 8.83, 19.859], [8.11, 7.163, 23.952], [5.299, 0.165, 23.9], [7.78, 5.415, 22.138], [9.92, 0.633, 16.07], [4.963, 1.914, 19.838], [7.782, 8.913, 22.139], [5.3, 3.665, 23.902], [4.003, 5.413, 23.528], [6.064, 5.319, 15.176], [8.455, 9.442, 19.247], [4.004, 1.912, 23.528], [9.982, 2.622, 16.281], [9.045, 8.736, 15.422], [0.004, 8.918, 21.939], [5.253, 5.418, 21.944], [6.449, 7.095, 19.965], [0.051, 3.665, 23.894], [2.858, 3.664, 23.95], [6.47, 5.014, 18.187], [7.338, 7.887, 17.403], [0.203, 5.462, 19.892], [5.853, 2.139, 15.488], [6.668, 0.163, 22.428], [3.926, 3.758, 16.946], [6.577, 3.513, 20.345], [0.41, 4.629, 15.653], [2.859, 0.163, 23.95], [8.731, 9.828, 17.136], [0.004, 1.918, 21.937], [2.532, 8.914, 22.135], [1.111, 10.456, 20.18], [9.255, 5.413, 23.524], [6.667, 3.664, 22.427], [5.252, 1.919, 21.944], [7.966, 2.88, 18.76], [8.144, 3.381, 16.782], [2.858, 7.163, 23.949], [6.354, 9.14, 18.941], [2.531, 5.414, 22.137], [6.019, 2.311, 18.187], [3.184, 1.606, 18.841], [2.667, 6.116, 13.158], [6.211, 1.737, 13.17], [7.946, 6.929, 14.656], [6.194, 7.533, 13.262], [0.93, 9.342, 14.992], [1.134, 2.667, 17.491], [0.811, 4.275, 13.369], [9.398, 6.276, 16.908], [4.499, 0.449, 16.32], [9.266, 7.007, 19.795], [8.735, 1.538, 13.0], [1.136, 5.345, 18.053], [2.219, 0.04, 16.756], [3.311, 9.399, 14.595], [4.438, 5.807, 14.072], [2.996, 7.714, 17.626]]}, "structure_after_r2SCAN": {"cell_angstrom": [10.5, 10.5, 29.0], "elements": "O O Si Si O O O O O Si O O O Si Si Si O O Si O Si O O Si O Si O Si O O O O O O O Si Si O Si O Si Si Si O O O Si Si O Si O O O O Si O O Si O O O O O O Si O O O O O Si O Hf O O O O Hf Hf Hf O O O O O Hf O Hf O Hf O O O O Hf Hf O O Hf O O O Hf Hf Hf O O O O Hf O O Hf O O Hf Hf O O O O O O O O Hf O Hf O O O O Hf O O O Hf Hf O Hf O O Hf O O O O Hg La O La O La O La O Hg O O O Hg Hg", "tags": "010111000101001111101011001110110110000000100001010000011011101101010011221212221111212121112222121211121222112221121122122111121112122122211212111111111111111111", "positions_angstrom": [[4.548, 9.423, 6.089], [9.916, 3.489, 9.154], [1.286, 8.733, 8.698], [0.784, 2.654, 9.499], [2.2, 0.209, 12.427], [3.243, 0.559, 10.048], [8.358, 1.677, 8.26], [8.595, 7.397, 7.553], [8.01, 4.345, 7.365], [4.104, 6.58, 10.068], [7.079, 8.586, 5.6], [0.812, 1.628, 10.768], [4.397, 6.359, 8.476], [4.321, 5.8, 6.98], [5.676, 8.401, 11.822], [3.58, 10.075, 13.105], [8.902, 8.809, 9.679], [8.905, 5.355, 12.703], [9.344, 6.364, 11.561], [0.946, 1.65, 8.242], [9.357, 7.417, 8.971], [2.76, 8.645, 8.011], [5.902, 1.163, 9.475], [0.391, 5.862, 16.381], [8.089, 6.135, 5.374], [7.242, 4.876, 6.02], [6.872, 9.399, 11.336], [4.334, 1.598, 9.522], [4.322, 9.267, 11.93], [6.336, 0.711, 5.118], [5.407, 7.354, 10.608], [2.733, 7.312, 10.606], [6.229, 2.314, 7.157], [8.84, 7.831, 12.099], [0.493, 6.194, 11.496], [0.662, 1.818, 6.631], [0.393, 9.435, 6.024], [3.767, 2.085, 8.091], [6.037, 2.273, 5.559], [2.039, 2.406, 6.055], [8.977, 3.139, 7.829], [6.831, 1.205, 8.158], [1.845, 0.334, 10.858], [0.237, 0.528, 5.725], [6.647, 10.227, 7.537], [4.456, 2.57, 5.419], [3.451, 2.866, 6.674], [8.46, 9.155, 11.196], [1.895, 8.942, 5.582], [1.791, 7.15, 11.969], [9.952, 2.892, 6.546], [6.951, 3.549, 5.048], [3.434, 4.455, 6.956], [9.718, 8.455, 5.43], [8.378, 7.651, 5.966], [4.427, 2.76, 10.628], [2.003, 3.686, 9.824], [3.227, 8.516, 6.437], [9.27, 10.427, 11.67], [1.178, 8.382, 12.713], [4.46, 0.805, 13.628], [3.613, 6.975, 6.109], [2.635, 3.44, 12.408], [4.017, 5.156, 10.807], [6.135, 9.835, 6.039], [8.873, 6.24, 9.998], [0.512, 7.299, 8.875], [6.721, 10.362, 16.994], [0.296, 9.447, 7.637], [5.799, 5.492, 6.414], [3.202, 3.782, 10.981], [1.226, 9.569, 10.073], [1.31, 0.179, 22.097], [5.145, 8.934, 21.618], [1.103, 7.256, 19.93], [-0.059, 0.183, 23.57], [3.56, 5.788, 18.42], [9.147, 1.929, 23.198], [1.309, 7.179, 22.096], [9.147, 8.928, 23.2], [1.347, 7.093, 15.915], [9.478, 2.906, 14.087], [0.134, 9.45, 17.596], [6.09, 0.274, 19.853], [5.19, 7.182, 23.576], [1.277, 0.778, 18.021], [8.002, 0.179, 23.626], [7.897, 6.352, 18.137], [2.422, 1.929, 21.814], [5.125, 5.343, 19.507], [1.275, 3.869, 19.905], [9.185, 1.539, 17.949], [-0.058, 7.182, 23.571], [8.001, 3.68, 23.624], [3.894, 8.928, 23.201], [6.558, 7.18, 22.102], [3.933, 3.707, 19.696], [-0.106, 5.435, 21.613], [2.556, 3.845, 18.188], [7.67, 1.93, 21.814], [4.486, 9.089, 17.793], [8.916, 4.516, 18.908], [5.758, 3.821, 16.246], [1.309, 3.68, 22.097], [10.25, 8.838, 19.538], [8.001, 7.178, 23.627], [5.19, 0.181, 23.575], [7.67, 5.43, 21.813], [9.861, 0.76, 15.611], [4.874, 1.923, 19.553], [7.672, 8.929, 21.814], [5.19, 3.681, 23.576], [3.894, 5.429, 23.202], [5.882, 5.448, 15.013], [8.391, 9.454, 18.893], [3.895, 1.928, 23.203], [9.803, 2.682, 16.131], [9.005, 8.843, 15.163], [-0.105, 8.934, 21.614], [5.144, 5.434, 21.619], [6.358, 7.117, 19.615], [-0.059, 3.681, 23.569], [2.749, 3.68, 23.624], [6.34, 5.03, 17.887], [7.257, 7.856, 17.057], [0.096, 5.465, 19.597], [6.059, 2.311, 15.004], [6.559, 0.178, 22.103], [3.833, 3.635, 16.583], [6.441, 3.531, 20.01], [0.381, 4.564, 15.4], [2.75, 0.179, 23.625], [8.685, 9.974, 16.843], [-0.106, 1.934, 21.612], [2.423, 8.93, 21.81], [1.032, 10.461, 19.867], [9.146, 5.429, 23.199], [6.558, 3.68, 22.102], [5.143, 1.935, 21.618], [7.806, 2.892, 18.506], [8.0, 3.482, 16.584], [2.749, 7.179, 23.624], [6.308, 9.129, 18.656], [2.422, 5.43, 21.812], [5.896, 2.308, 17.822], [3.143, 1.566, 18.542], [2.456, 6.116, 13.054], [6.03, 2.129, 12.925], [7.785, 7.037, 14.601], [6.057, 7.688, 13.191], [0.927, 9.274, 14.914], [1.028, 2.654, 17.255], [0.66, 4.278, 13.132], [9.327, 6.245, 16.585], [4.512, 0.469, 16.117], [9.182, 7.031, 19.443], [8.991, 1.291, 13.027], [1.044, 5.33, 17.763], [2.226, 0.087, 16.455], [3.337, 9.244, 14.449], [4.23, 5.938, 13.981], [3.006, 7.68, 17.325]]}, "run_times": ["melt and quench of 2 cells with the learned potential PET-MAD, 64 runs (162 atoms): 2,483 to 5,645 s each on 4 vCPUs (AMD EPYC, Intel Xeon).", "r²SCAN relaxation, 117 runs (162 atoms): 129 to 1,489 s each on 16 vCPUs (AMD EPYC, Intel Xeon).", "HSE06 single point, 3 runs (162 atoms): 426 to 849 s each on 16 vCPUs (AMD EPYC, Intel Xeon)."]}